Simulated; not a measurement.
{"formula": "Fe4Ni4Rh5", "space_group": "I4/m", "property": "Bader charges", "method": {"name": "r²SCAN, with Bader's analysis of the density", "program": "our DFT code", "known_error": "In our tests on over 100 crystals, our DFT code's and VASP's mean charges of an element differed by 0.01 e in the median, and by about 0.3 e at most, in perchlorates, where our DFT code's match a calculation with all the electrons."}, "notes": ["Sites are numbered by element in the order of the structure's list, and are given only where an element's atoms differ by 0.05 e or more.", "A Bader charge is not an oxidation state: in a salt it's usually smaller, and in an alloy it also counts how the atoms share the space.", "Our own script averages the atoms' charges, and gives any maximum of the density on a bond between two like atoms of a non-metal or metalloid to those atoms.", "Electrons between the atoms, as in an electride, count as an atom's unless the density has a maximum there.", "The remaining notes are on the crystal's structure and ground state.", "r²SCAN puts the magnetic metals Cr, Fe and Co too low in energy beside many of their compounds, so one that has been made can seem unstable, most of all where that element is among its competing phases.", "r²SCAN can give a metal moments that are too large, or that the real one lacks, and can choose the wrong order."], "caution": "The crystal's structure or ground state is in some doubt; see the notes after the results.", "structure": {"cell": {"a": 9.405, "c": 3.684}, "sites": [["Fe", "8h", 0.146, 0.2334, 0], ["Ni", "8h", 0.075, 0.6067, 0], ["Rh", "2a", 0, 0, 0], ["Rh", "8h", 0.2979, 0.4563, 0]], "relaxed_in": "r²SCAN", "starting_structure": "a calculated one from the Alexandria database"}, "values": {"mean_charges_e": {"Fe": 0.61, "Ni": -0.05, "Rh": -0.45}, "charges_of_unlike_sites_e": {"Rh1": -0.31, "Rh2": -0.49}, "mean_basin_volumes_Å3": {"Fe": 10.4, "Ni": 11.3, "Rh": 15.2}}, "ground_state": {"method": "r²SCAN", "program": "our DFT code", "energy_above_hull_meV_per_atom": 79, "magnetic_order": "ferromagnetic"}, "notes_on_the_results": {"notes": ["The remaining notes are on the crystal's structure and ground state.", "The ground state leaves out spin–orbit coupling, which is strong on Rh, and can change or remove the moments, and with them the order and any gap."]}, "run_times": {"this_property": ["Our DFT code, r²SCAN single point with Bader charges (13 atoms, 648 k-points, spin-polarised): 50 s on 16 vCPUs (AMD EPYC)."]}}